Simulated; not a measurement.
{"formula": "BaFe2O(BO3)2", "space_group": "R32", "property": "electronic permittivity and Born charges", "method": {"name": "HSE06 perturbation theory, with the ions held, on the structure from r²SCAN+U (U = 2.5 eV on Fe), in its magnetic order and averaged over that order's domains", "program": "dft", "known_error": "In our tests of HSE06 on 15 magnetic insulators, beside four in which it gave no value or didn't finish, the electronic permittivity was typically 6% from the measured one, and no crystal's mean error was much over 10%, except in two compounds of Eu, whose values were 20 and 51% too high."}, "notes": ["The indices and the reflectance, at normal incidence, hold well below the gap and above the vibrations, and the polarisability is by Clausius and Mossotti's relation. A single permittivity is a mean over directions, and the single index and the reflectance follow from the mean electronic permittivity. The principal indices are listed lowest first, and the birefringence is their spread.", "Tensors have x along a and y in the plane of a and b, and a Born tensor is that of the atom at its site's listed position, with a row for each direction of the field. An element's sites are numbered in the structure's order.", "The structure's stability wasn't tested in HSE06.", "The remaining notes are on the crystal's structure and ground state.", "In our tests on oxides, the gap in r²SCAN with a U missed measured ones by 0.5 eV on average, and was about as often too wide as too narrow.", "r²SCAN+U can choose the wrong magnetic order, or give one to a crystal that really has none."], "caution": "The crystal's structure or ground state is in some doubt; see the notes after the results.", "structure": {"cell": {"a": 5.148, "c": 25.485}, "sites": [["Ba", "3a", 0, 0, 0], ["Fe", "6c", 0, 0, 0.4303], ["B", "6c", 0, 0, 0.2658], ["O", "3b", 0, 0, 0.5], ["O", "18f", 0.0405, 0.4388, 0.9348]], "relaxed_in": "r²SCAN+U (U = 2.5 eV on Fe)", "starting_structure": "a calculated one from the Alexandria database"}, "values": {"electronic_permittivity": 2.88, "refractive_index": 1.7, "principal_refractive_indices": [1.678, 1.678, 1.738], "birefringence": 0.06, "reflectance_below_the_gap": 0.067, "electronic_polarisability_Å3_per_formula_unit": 17.9, "electronic_permittivity_tensor": [[2.82, 0, 0], [0, 2.82, 0], [0, 0, 3.02]], "born_charges_e": [{"site": "Ba", "mean": 2.77, "tensor": [[2.57, 0, 0], [0, 2.57, 0], [0, 0, 3.17]]}, {"site": "Fe", "mean": 3.01, "tensor": [[2.79, 0.19, 0], [-0.19, 2.79, 0], [0, 0, 3.44]]}, {"site": "B", "mean": 2.44, "tensor": [[3.4, 0.4, 0], [-0.4, 3.4, 0], [0, 0, 0.51]]}, {"site": "O1", "mean": -1.73, "tensor": [[-0.81, 0, 0], [0, -0.81, 0], [0, 0, -3.56]]}, {"site": "O2", "mean": -1.99, "tensor": [[-2.65, -0.86, -0.44], [-0.72, -2.06, 0.03], [-0.61, 0.06, -1.25]]}]}, "ground_state": {"method": "r²SCAN+U", "program": "dft", "energy_above_hull_meV_per_atom": 61, "magnetic_order": "antiferromagnetic"}, "notes_on_the_results": {"notes": ["The remaining notes are on the crystal's structure and ground state.", "In its magnetic order, a distortion shifts atoms by up to 0.01 Å, which is averaged out in the structure that is given."]}, "run_times": {"this_property": ["HSE06 single point (24 atoms, 9 k-points, spin-polarised): 22 s on 16 vCPUs (AMD EPYC).", "HSE06 DFPT permittivity and Born charges with their ground state (24 atoms, 9 k-points, further k-points of its own for the field's response, spin-polarised): 3.5 min on 32 vCPUs (Intel Xeon).", "Together these used 2.0 vCPU-hours."]}}